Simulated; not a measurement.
{"formula": "Rb3Na2CuP2", "space_group": "P6_3/mmc", "property": "spin–orbit splittings at the band edges", "method": {"name": "r²SCAN with spin–orbit coupling", "program": "dft", "known_error": "In our tests on 11 semiconductors with no atom heavier than tellurium, r²SCAN's split-off energies were typically 5% under the measured ones (in Carrier and Wei, arXiv:cond-mat/0403409), while its gaps are usually too narrow, and its spin splittings have had only one test against measurement (Sakano et al., arXiv:1205.3005)."}, "notes": ["The bands, and so the gap, were made self-consistent with spin–orbit coupling, with no atom moved.", "The crystal has an inversion, which with time reversal keeps every level twofold, so no band's spins are split."], "caution": "The crystal's structure or ground state is in some doubt; see the notes after the results.", "values": {"r²SCAN_gap_without_the_coupling_eV": 0.74, "r²SCAN_gap_with_the_coupling_eV": 0.71, "valence_top_at": "Γ", "conduction_bottom_at": "Γ", "valence_spin_splitting_meV": 0, "valence_spin_splitting_coefficient_α_eV_Å": 0, "conduction_spin_splitting_meV": 0, "conduction_spin_splitting_coefficient_α_eV_Å": 0}, "structure": {"cell": {"a": 5.338, "c": 18.992}, "sites": [["Rb", "2c", "1/3", "2/3", 0.25], ["Rb", "4f", "1/3", "2/3", 0.0504], ["Na", "4e", 0, 0, 0.1501], ["Cu", "2d", "1/3", "2/3", 0.75], ["P", "4f", "1/3", "2/3", 0.6339]], "relaxed_in": "r²SCAN+rVV10", "starting_structure": "a calculated one, made by putting other elements into a structure from the Materials Project or the Crystallography Open Database and relaxing it with the learned potential PET-OMat"}, "ground_state": {"method": "r²SCAN+rVV10", "program": "dft", "energy_above_hull_meV_per_atom": 18, "magnetic_order": "none"}, "notes_on_the_results": {"notes": ["Without the coupling, neither edge is a threefold level that lies clear of the other bands, so no split-off energy is given.", "The remaining notes are on the crystal's structure and ground state.", "At its size, the gap in r²SCAN+rVV10 is typically 20 to 40% too narrow, by our tests, and can be under half the real one."]}, "run_times": {"this_property": ["r²SCAN single point, 2 runs (16 atoms): 13 s (50 k-points) and 16 s (98 k-points) on 4 vCPUs (Intel Xeon).", "r²SCAN single point with band energies (16 atoms, 72 k-points, bands at 46 k-points): 11 s on 16 vCPUs (Intel Xeon).", "r²SCAN single point with band energies (16 atoms, 72 k-points, bands at 3 k-points): 22 s on 4 vCPUs (Intel Xeon).", "r²SCAN+SOC single point with band energies (16 atoms, 50 k-points, with a search for the band edges over many further k-points): 16 s on 16 vCPUs (Intel Xeon).", "Together these used 11 vCPU-minutes."]}}